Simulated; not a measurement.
{"formula": "PdNpI6", "space_group": "C2/m", "property": "effective masses", "method": {"name": "r²SCAN+rVV10 without spin–orbit coupling or phonons, as the bare bands' conductivity masses, averaged over each edge's carriers at 300 K", "program": "The DFT code and BoltzTraP2 26.3.1", "known_error": "We have no test on magnets or on f bands, whose masses depend strongly on the functional."}, "notes": ["A carrier's mass is the harmonic mean over directions.", "The distance to the next band is the least at one k-point, among the states within 0.1 eV of the edge.", "The moments are held in their order, which a real crystal may have lost at 300 K. Another order, even of nearly the same energy, can halve or double a heavy mass.", "In reality an actinide's 5f bands are much changed by spin–orbit coupling and by correlation, which are left out, so the figures for any edge that is made of them are only a rough guide.", "The remaining notes are on the crystal's structure and ground state.", "A partly filled 5f shell has several states in r²SCAN, and a calculation can end in one that is up to 0.1 eV per atom above the lowest, with another gap and another ranking of the magnetic orders.", "The ground state's moments on neptunium are the spins alone, without the orbital moments that spin–orbit coupling brings. The real moments on neptunium, and their order, may be quite different, or they may vanish.", "r²SCAN puts the filled 5f levels of neptunium too high and the empty ones too low, so the real gap may be much wider than r²SCAN's, as it was by 1.5 to 2 eV in our tests of three dioxides.", "With spin–orbit coupling a gap in r²SCAN+rVV10 is usually too narrow, so it needn't be nearer the real one than the gap without.", "r²SCAN+rVV10 can choose the wrong magnetic order, or give one to a crystal that really has none."], "caution": "Some of these results are doubtful; see the notes after them.", "values": {"electron_mass_mₑ": 1.7, "electron_masses_by_direction_mₑ": {"along c": 0.77, "along b": 2.4, "normal to the bc plane": 29}, "electron_density_of_states_mass_mₑ": 4.6, "effective_density_of_conduction_states_at_300_K_per_cm3": 2.5e+20, "distance_to_the_next_conduction_band_of_its_spin_eV": 0.06, "hole_mass_mₑ": 2.1, "hole_masses_by_direction_mₑ": {"along c": 0.73, "normal to the bc plane": 17, "along b": 41}, "hole_density_of_states_mass_mₑ": 9.6, "effective_density_of_valence_states_at_300_K_per_cm3": 7.5e+20, "distance_to_the_next_valence_band_of_its_spin_eV": 0.02}, "structure": {"cell": {"a": 7.513, "b": 12.026, "c": 8.195, "beta": 122.33}, "sites": [["Pd", "2a", 0, 0, 0], ["Np", "2c", 0, 0, 0.5], ["I", "4i", 0.459, 0, 0.733], ["I", "8j", 0.0121, 0.1639, 0.2241]], "relaxed_in": "r²SCAN+rVV10", "starting_structure": "a calculated one from the Alexandria database"}, "ground_state": {"method": "r²SCAN+rVV10", "program": "dft", "energy_above_hull_meV_per_atom": 46, "magnetic_order": "antiferromagnetic"}, "notes_on_the_results": {"notes": ["The gap of these bands, 0.93 eV, is well under HSE06's, 1.59, so their edges may be other states than the real ones, or have other shapes.", "The magnetic cell is twice as large as the crystal's primitive cell. That folds the bands, so the next band can be the same one, brought from another wavevector.", "The remaining notes are on the crystal's structure and ground state.", "Started from a learned potential's guess instead, DFT relaxes the crystal into another form, with space group C2/m and 39.31 Å³ per atom, which is 10 meV per atom lower, and which the energy above the hull doesn't count.", "The ground state's band edges weren't searched for again with spin–orbit coupling, so its gap with that may be too wide."]}, "run_times": {"this_property": ["r²SCAN+rVV10 single point with band energies, 7 runs (16 atoms, 72 k-points, spin-polarised): from 3.1 min (bands at 2 k-points) to 13 min (bands at 320 k-points) on 16 vCPUs (Intel Xeon), summing to 49 min.", "BoltzTraP2, band interpolation and Boltzmann transport (16 atoms, 28 bands, 594 irreducible k-points): 43 s on 4 vCPUs (AMD EPYC).", "Together these used 13 vCPU-hours."]}}